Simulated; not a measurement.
{"formula": "MnF3", "space_group": "Pbam", "property": "orbital make-up of the electronic states", "method": {"name": "r²SCAN+U (U = 1.7 eV on Mn), with Löwdin's projections of the states", "program": "our DFT code", "known_error": "In our tests on eleven compounds of Cr to Ni, VASP's U, which acts on other orbitals than our DFT code's, gave the d states 1 to 9 points more of the valence edge, in one made the lowest empty state another band's, and moved the d states' centre up by up to 0.4 eV and the anion's p down by up to 0.6 in the five where those were compared, while another choice of orbitals often changes a share by 10 to 60% of itself."}, "notes": ["Our DFT code projects the states on free atoms' orbitals, made orthogonal by Löwdin's method, and our own script averages over energy, so counts and shares are approximate.", "A shell's centre is the mean energy of the middle 80% of its filled states, over all its element's atoms, and its marks are the means around their 10% and 90% points. Its count includes its share of the bonds, so a formally empty shell has one too.", "What a shell has below the lowest energy that is counted, as in the 2s bands of N, O and F, is left out, so its count can be short.", "Energies are from the valence-band top, and states are counted down to −12 eV. A shell may have gaps between its marks, so its centre is a mean and needn't be a level. Weight in a distant band can pull a mark far out, and the centre too.", "The U lowers the filled states of the shell that it acts on and raises the empty ones, so these figures depend on its size.", "The shares of the highest filled and the lowest empty state are means over any states that are degenerate with them. Those within 0.3 eV can differ, since a flatter band nearby can outweigh that state.", "The rest of the states lies in shells that aren't named, such as most elements' outer s, or in no orbital, as between the atoms. Most metals' empty p shells aren't projected on, so their neighbours' counts and shares take in part of that weight.", "The remaining notes are on the crystal's structure and ground state.", "In our tests on five chlorides and bromides, the gap in r²SCAN with a U was up to 1.5 eV too narrow. We have tested no fluoride, whose gap may be several eV too narrow.", "r²SCAN+U can choose the wrong magnetic order, or give one to a crystal that really has none."], "caution": "The crystal's structure or ground state is in some doubt; see the notes after the results.", "structure": {"cell": {"a": 5.32, "b": 5.488, "c": 3.824}, "sites": [["Mn", "2a", 0, 0, 0], ["F", "2b", 0, 0, 0.5], ["F", "4g", 0.2172, 0.311, 0]], "relaxed_in": "r²SCAN+U (U = 1.7 eV on Mn)", "starting_structure": "a calculated one from the Materials Project"}, "values": {"filled_shells": {"Mn 3d": {"electrons_per_atom": 4.7, "centre_eV": -3.93, "lower_mark_eV": -6.4, "upper_mark_eV": -1.3}, "F 2p": {"electrons_per_atom": 5.6, "centre_eV": -4.07, "lower_mark_eV": -6.2, "upper_mark_eV": -2.4}}, "shares_within_0.3_eV_of_the_valence_band_top_percent": {"Mn 3d": 57, "F 2p": 39, "the rest": 5}, "shares_within_0.3_eV_of_the_conduction_band_bottom_percent": {"Mn 3d": 76, "F 2p": 15, "the rest": 9}, "shares_of_the_highest_filled_state_percent": {"Mn 3d": 55, "F 2p": 39, "the rest": 5}, "shares_of_the_lowest_empty_state_percent": {"Mn 3d": 79, "F 2p": 11, "the rest": 10}, "other_spins_edge_below_the_valence_band_top_eV": 2.34, "other_spins_edge_above_the_conduction_band_bottom_eV": 3.17, "top_and_bottom_have_opposite_spins": false}, "ground_state": {"method": "r²SCAN+U", "program": "our DFT code", "energy_above_hull_meV_per_atom": 13, "magnetic_order": "ferromagnetic"}, "notes_on_the_results": {"notes": ["The remaining notes are on the crystal's structure and ground state.", "The crystal lies 13 meV per atom above another structure of this formula, a measured one (COD 2310706) in space group C2/c.", "The gap depends on the magnetic order: on the k-points of the final runs in r²SCAN+U, an order with opposed spins at +10.6 meV per Mn has a gap about 1.4 eV wider than the given order's.", "The electrons with a U may settle in several states, and this is the lowest that a search found in this cell."]}, "run_times": {"this_property": ["Our DFT code, r²SCAN+U single point with density of states (8 atoms, 288 k-points, 1,650-point k-mesh for the density of states, spin-polarised): 21 s on 16 vCPUs (AMD EPYC)."]}}